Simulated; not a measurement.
{"formula": "VRh4Zn2Ga", "space_group": "P4/mmm", "property": "orbital make-up of the electronic states", "method": {"name": "r²SCAN, with Löwdin's projections of the states", "program": "our DFT code", "known_error": "In our tests on 61 crystals, our DFT code and VASP agreed within 0.05 eV on a centre and 1 point on a share nine times in ten, but another choice of orbitals often changes a share by 10 to 60% of itself, and typically moves a centre by 0.1 eV, or by 0.3 for an early metal's d and 0.7 for a metal's p."}, "notes": ["Our DFT code projects the states on free atoms' orbitals, made orthogonal by Löwdin's method, and our own script averages over energy, so counts and shares are approximate.", "A shell's centre is the mean energy of the middle 80% of its filled states, over all its element's atoms, and its marks are the means around their 10% and 90% points. Its count includes its share of the bonds, so a formally empty shell has one too.", "In our tests against measurement (in arXiv:1505.05245 and arXiv:2007.11150), r²SCAN put the d states of Zn and Cd 1.6 to 3.2 eV too high.", "Energies are from the Fermi level, and states are counted down to −12 eV, or −17 for V 3d, Zn 3d, Ga 4s and Ga 4p. A shell may have gaps between its marks, so its centre is a mean and needn't be a level. Weight in a distant band can pull a mark far out, and the centre too.", "Densities of states are of both spins, and are converged to about 5%, except beside narrow peaks and in dips. Those at the Fermi level are averaged over about 0.1 eV, so beside a steep edge they take in its tail.", "The rest of the states lies in shells that aren't named, such as most elements' outer s, or in no orbital, as between the atoms. Most metals' empty p shells aren't projected on, so their neighbours' counts and shares take in part of that weight."], "structure": {"cell": {"a": 4.197, "c": 6.053}, "sites": [["V", "1a", 0, 0, 0], ["Rh", "4i", 0, 0.5, 0.2491], ["Zn", "1b", 0, 0, 0.5], ["Zn", "1c", 0.5, 0.5, 0], ["Ga", "1d", 0.5, 0.5, 0.5]], "relaxed_in": "r²SCAN", "starting_structure": "a calculated one from the Open Quantum Materials Database"}, "values": {"filled_shells": {"V 3d": {"electrons_per_atom": 3.7, "centre_eV": -2.98, "lower_mark_eV": -5.1, "upper_mark_eV": -0.7}, "Rh 4d": {"electrons_per_atom": 8.5, "centre_eV": -3.1, "lower_mark_eV": -5.5, "upper_mark_eV": -1.4}, "Zn 3d": {"electrons_per_atom": 10.0, "centre_eV": -7.53, "lower_mark_eV": -7.7, "upper_mark_eV": -6.5}, "Ga 4s": {"electrons_per_atom": 1.2, "centre_eV": -7.85, "lower_mark_eV": -9.7, "upper_mark_eV": -3.7}, "Ga 4p": {"electrons_per_atom": 2.5, "centre_eV": -4.4, "lower_mark_eV": -7.5, "upper_mark_eV": -1.5}}, "states_at_the_fermi_level_per_eV_per_atom": 0.31, "mean_states_per_eV_per_atom_in_ranges_from_the_fermi_level": {"−1.5 to 0 eV": 0.42, "−0.3 to 0 eV": 0.24, "0 to 0.3 eV": 0.53, "0 to 1.5 eV": 0.89}, "shares_at_the_fermi_level_percent": {"Rh 4d": 56, "V 3d": 32, "Ga 4p": 3, "the rest": 8}, "states_at_the_fermi_level_per_eV_per_atom_of_its_element": {"V 3d": 0.8, "Rh 4d": 0.35, "Zn 3d": 0.005, "Ga 4s": 0.008, "Ga 4p": 0.082}}, "ground_state": {"method": "r²SCAN", "program": "our DFT code", "energy_above_hull_meV_per_atom": 0, "magnetic_order": "none"}, "notes_on_the_results": {"notes": ["Within 1.5 eV of the Fermi level the density of states, per eV and atom and averaged over about 0.1 eV, is highest (1.60) at +0.60 eV. It stays above half of that from +0.23 to +0.97 eV. Within 1.5 eV of the Fermi level it is lowest (0.22) at −0.20 eV."]}, "run_times": {"this_property": ["Our DFT code, r²SCAN single point with density of states (8 atoms, 486 k-points, 2,816-point k-mesh for the density of states): 15 s on 16 vCPUs (AMD EPYC)."]}}